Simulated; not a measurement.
{"formula": "LiSr2Al(CN2)4", "space_group": "C2/c", "property": "Bader charges", "method": {"name": "r²SCAN, with Bader's analysis of the density", "program": "our DFT code", "known_error": "In our tests on over 100 crystals, our DFT code's and VASP's mean charges of an element differed by 0.01 e in the median, and by about 0.3 e at most, in perchlorates, where our DFT code's match a calculation with all the electrons."}, "notes": ["Sites are numbered by element in the order of the structure's list, and are given only where an element's atoms differ by 0.05 e or more.", "A Bader charge is not an oxidation state: in a salt it's usually smaller, and in an alloy it also counts how the atoms share the space.", "Our own script averages the atoms' charges, and gives any maximum of the density on a bond between two like atoms of a non-metal or metalloid to those atoms.", "The remaining notes are on the crystal's structure and ground state.", "The gap in r²SCAN is typically 20 to 30% too narrow, by our tests."], "values": {"mean_charges_e": {"Li": 0.91, "Sr": 1.64, "Al": 2.52, "C": 1.78, "N": -1.73}, "charges_of_unlike_sites_e": {"N1": -1.82, "N2": -1.64, "N3": -1.83, "N4": -1.62}, "mean_basin_volumes_Å3": {"Li": 3.6, "Sr": 17.6, "Al": 3.9, "C": 7.0, "N": 19.4}}, "structure": {"cell": {"a": 7.242, "b": 19.869, "c": 7.246, "beta": 119.51}, "sites": [["Li", "4e", 0, 0.1315, 0.25], ["Sr", "4e", 0, 0.6262, 0.25], ["Sr", "4e", 0, 0.8745, 0.25], ["Al", "4e", 0, 0.3669, 0.25], ["C", "8f", 0.1253, 0.2511, 0.1241], ["C", "8f", 0.233, 0.4774, 0.4813], ["N", "8f", 0.1203, 0.3136, 0.1287], ["N", "8f", 0.134, 0.1907, 0.1157], ["N", "8f", 0.219, 0.4145, 0.4678], ["N", "8f", 0.2514, 0.4626, -0.0009]], "relaxed_in": "r²SCAN", "starting_structure": "a calculated one from the Materials Cloud three-dimensional crystals database, as copied in the data set Massive Atomic Diversity"}, "ground_state": {"method": "r²SCAN", "program": "our DFT code", "energy_above_hull_meV_per_atom": 7, "magnetic_order": "none"}, "run_times": {"this_property": ["Our DFT code, r²SCAN single point with Bader charges (32 atoms, 90 k-points): 21 s on 16 vCPUs (AMD EPYC)."]}}